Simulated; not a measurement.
{"material": "amorphous Hf₀.₉Si₀.₁O₂ on GaN", "family": "amorphous insulators on GaN and silicon carbide", "design": {"channel": "GaN", "host": "Hf", "guest": "Si", "share": 0.1, "nitrogen": 0}, "what": "one periodic stack of amorphous Hf₀.₉Si₀.₁O₂ and GaN(0001), with two interfaces", "formula": "Ga120Hf32H18N120O81Si4", "method": "Quenched from the melt with the learned potential PET-MAD, and partly relaxed in r²SCAN with the channel's inner planes held. The barriers use this stack's line-up, HSE06 edges for the channel, and dielectric-dependent PBE0 edges for the vibrating glass. The channel is two mirrored halves, whose backs are capped with hydrogen and face each other across a gap.", "check_against_measurements": {"summary": "Barriers for holes were compared with 18 photoemission values from three groups, mostly of simple oxides on GaN. A change of insulator within one group's values was 0.63 eV off, against 1.03 eV for predicting no change, but among the metal oxides alone it was hardly better than predicting no change. Barriers for electrons failed the same check (1.6 eV off, no better than no change), and oxynitrides, the interface's own dipole and the other properties are unchecked.", "properties": {"barrier for holes": {"bar": "missed, with an error in a change of 0.63 eV, where 0.5 was allowed and predicting no change gives 1.03", "least_change_taken_as_resolved": "0.65 eV"}}, "failed": {"barrier for electrons": "an error in a change of 1.63 eV, against a bar of 0.50 and 1.60 for predicting no change"}}, "known_limit": "Against 12 measured cases on GaN and SiC, ten of this method's conduction edges were within about 0.8 eV, as often high as low. MgO's was about 3 eV too low, and that of an oxide of Al and Ti 1.5 eV too high. So a change in the barrier for electrons between insulators was no better than predicting none.", "caveats": ["By our own rule, a cell is partly crystallised if its cations' strongest Bragg peak is over half a perfect crystal's. Glassy ones have 0.15 to 0.4 of it, and some lie between.", "The hybrid's gaps of these glasses can miss those of real films by about 2 eV either way. Silica's is 9.9 eV against a measured 8.9 (Afanas'ev and Stesmans, 2000), and MgO's barriers on GaN are 2.3 eV for holes and 0.1 for electrons, against a measured 1.2 and 2.8 (Supardan and colleagues, 2019)."], "against_photoemission": "This very pair wasn't compared. In the check's HfO₂ on GaN, the barrier for holes is 0.31 eV above the median of 2 series of measurements (whose values span 1.3 eV). This design may miss by another amount.", "quench_ps": 13.8, "partly_crystallised": false, "strongest_bragg_peak_of_the_cations": 0.237, "barriers_ev": {"electrons": 1.885, "holes": 1.439}, "r2scan_gap_at_one_k_point_ev": 2.228, "largest_force_left_ev_angstrom": 0.056, "structure_from_learned_potential": {"lattice_angstrom": [[9.567, 5.524, 0.0], [-9.567, 5.524, 0.0], [0.0, 0.0, 46.471]], "sites_fractional": [["Ga", 0.9971, 0.5011, 0.6051], ["Ga", 0.1622, 0.8356, 0.6043], ["Ga", 0.9953, 0.0019, 0.6052], ["Ga", 0.1582, 0.3352, 0.6018], ["Ga", 0.3297, 0.6693, 0.6029], ["Ga", 0.3246, 0.1643, 0.6031], ["Ga", 0.4928, 0.5009, 0.6047], ["Ga", 0.6625, 0.8348, 0.6048], ["Ga", 0.5002, 0.0069, 0.6026], ["Ga", 0.6585, 0.3354, 0.6038], ["Ga", 0.8281, 0.6659, 0.6039], ["Ga", 0.831, 0.1666, 0.6025], ["N", 0.1625, 0.6684, 0.5902], ["N", 0.3302, 0.0017, 0.5894], ["N", 0.1594, 0.167, 0.5901], ["N", 0.33, 0.5029, 0.5896], ["N", 0.4979, 0.837, 0.5902], ["N", 0.4926, 0.3342, 0.5905], ["N", 0.6594, 0.665, 0.5904], ["N", 0.8302, 0.9986, 0.5898], ["N", 0.6644, 0.1725, 0.5895], ["N", 0.8281, 0.4992, 0.5909], ["N", 0.996, 0.835, 0.5907], ["N", 0.9926, 0.3356, 0.5888], ["Ga", 0.1658, 0.6668, 0.5482], ["Ga", 0.3328, 0.9999, 0.5478], ["Ga", 0.1652, 0.1661, 0.548], ["Ga", 0.3336, 0.5007, 0.5478], ["Ga", 0.5003, 0.8338, 0.5481], ["Ga", 0.4992, 0.3337, 0.5482], ["Ga", 0.6655, 0.6664, 0.5484], ["Ga", 0.8333, 0.9994, 0.5481], ["Ga", 0.6665, 0.1677, 0.5478], ["Ga", 0.833, 0.4998, 0.5485], ["Ga", 0.9997, 0.8339, 0.5485], ["Ga", 0.9988, 0.3341, 0.5475], ["N", 0.0, 0.5, 0.5341], ["N", 0.1667, 0.8333, 0.5341], ["N", 0.0, 0.0, 0.5341], ["N", 0.1667, 0.3333, 0.5341], ["N", 0.3333, 0.6667, 0.5341], ["N", 0.3333, 0.1667, 0.5341], ["N", 0.5, 0.5, 0.5341], ["N", 0.6667, 0.8333, 0.5341], ["N", 0.5, 0.0, 0.5341], ["N", 0.6667, 0.3333, 0.5341], ["N", 0.8333, 0.6667, 0.5341], ["N", 0.8333, 0.1667, 0.5341], ["Ga", 0.0, 0.5, 0.492], ["Ga", 0.1667, 0.8333, 0.492], ["Ga", 0.0, 0.0, 0.492], ["Ga", 0.1667, 0.3333, 0.492], ["Ga", 0.3333, 0.6667, 0.492], ["Ga", 0.3333, 0.1667, 0.492], ["Ga", 0.5, 0.5, 0.492], ["Ga", 0.6667, 0.8333, 0.492], ["Ga", 0.5, 0.0, 0.492], ["Ga", 0.6667, 0.3333, 0.492], ["Ga", 0.8333, 0.6667, 0.492], ["Ga", 0.8333, 0.1667, 0.492], ["N", 0.1667, 0.6667, 0.4782], ["N", 0.3333, 1.0, 0.4782], ["N", 0.1667, 0.1667, 0.4782], ["N", 0.3333, 0.5, 0.4782], ["N", 0.5, 0.8333, 0.4782], ["N", 0.5, 0.3333, 0.4782], ["N", 0.6667, 0.6667, 0.4782], ["N", 0.8333, 1.0, 0.4782], ["N", 0.6667, 0.1667, 0.4782], ["N", 0.8333, 0.5, 0.4782], ["N", 0.0, 0.8333, 0.4782], ["N", 1.0, 0.3333, 0.4782], ["Ga", 0.1667, 0.6667, 0.4361], ["Ga", 0.3333, 1.0, 0.4361], ["Ga", 0.1667, 0.1667, 0.4361], ["Ga", 0.3333, 0.5, 0.4361], ["Ga", 0.5, 0.8333, 0.4361], ["Ga", 0.5, 0.3333, 0.4361], ["Ga", 0.6667, 0.6667, 0.4361], ["Ga", 0.8333, 1.0, 0.4361], ["Ga", 0.6667, 0.1667, 0.4361], ["Ga", 0.8333, 0.5, 0.4361], ["Ga", 0.0, 0.8333, 0.4361], ["Ga", 1.0, 0.3333, 0.4361], ["N", 0.0, 0.5, 0.4223], ["N", 0.1667, 0.8333, 0.4223], ["N", 0.0, 0.0, 0.4223], ["N", 0.1667, 0.3333, 0.4223], ["N", 0.3333, 0.6667, 0.4223], ["N", 0.3333, 0.1667, 0.4223], ["N", 0.5, 0.5, 0.4223], ["N", 0.6667, 0.8333, 0.4223], ["N", 0.5, 0.0, 0.4223], ["N", 0.6667, 0.3333, 0.4223], ["N", 0.8333, 0.6667, 0.4223], ["N", 0.8333, 0.1667, 0.4223], ["Ga", 0.0, 0.5, 0.3802], ["Ga", 0.1667, 0.8333, 0.3802], ["Ga", 0.0, 0.0, 0.3802], ["Ga", 0.1667, 0.3333, 0.3802], ["Ga", 0.3333, 0.6667, 0.3802], ["Ga", 0.3333, 0.1667, 0.3802], ["Ga", 0.5, 0.5, 0.3802], ["Ga", 0.6667, 0.8333, 0.3802], ["Ga", 0.5, 0.0, 0.3802], ["Ga", 0.6667, 0.3333, 0.3802], ["Ga", 0.8333, 0.6667, 0.3802], ["Ga", 0.8333, 0.1667, 0.3802], ["N", 0.1667, 0.6667, 0.3664], ["N", 0.3333, 1.0, 0.3664], ["N", 0.1667, 0.1667, 0.3664], ["N", 0.3333, 0.5, 0.3664], ["N", 0.5, 0.8333, 0.3664], ["N", 0.5, 0.3333, 0.3664], ["N", 0.6667, 0.6667, 0.3664], ["N", 0.8333, 1.0, 0.3664], ["N", 0.6667, 0.1667, 0.3664], ["N", 0.8333, 0.5, 0.3664], ["N", 0.0, 0.8333, 0.3664], ["N", 1.0, 0.3333, 0.3664], ["H", 0.3333, 1.0, 0.3445], ["H", 0.1667, 0.1667, 0.3445], ["H", 0.3333, 0.5, 0.3445], ["H", 0.5, 0.8333, 0.3445], ["H", 0.6667, 0.6667, 0.3445], ["H", 0.6667, 0.1667, 0.3445], ["H", 0.8333, 0.5, 0.3445], ["H", 0.0, 0.8333, 0.3445], ["H", 1.0, 0.3333, 0.3445], ["Ga", 0.0074, 0.4993, 0.9998], ["Ga", 0.1728, 0.8297, 0.004], ["Ga", 0.008, 0.9995, 0.9982], ["Ga", 0.1682, 0.3292, 0.0009], ["Ga", 0.3393, 0.6652, 0.0004], ["Ga", 0.3366, 0.1659, 0.0003], ["Ga", 0.5034, 0.4959, 0.0008], ["Ga", 0.6741, 0.8329, 0.9997], ["Ga", 0.5064, 0.0025, 0.998], ["Ga", 0.6751, 0.3381, 0.0008], ["Ga", 0.8406, 0.6677, 0.0011], ["Ga", 0.84, 0.1703, 0.9984], ["N", 0.173, 0.6624, 0.015], ["N", 0.3409, 0.0005, 0.0136], ["N", 0.1696, 0.1641, 0.0143], ["N", 0.3366, 0.4975, 0.0137], ["N", 0.5071, 0.8369, 0.0131], ["N", 0.5056, 0.3319, 0.0142], ["N", 0.6712, 0.6639, 0.014], ["N", 0.8405, 0.003, 0.0119], ["N", 0.6713, 0.1666, 0.0123], ["N", 0.8423, 0.5021, 0.0143], ["N", 0.0055, 0.8335, 0.0147], ["N", 0.0019, 0.3312, 0.0147], ["Ga", 0.1671, 0.6649, 0.0565], ["Ga", 0.3354, 0.001, 0.0559], ["Ga", 0.1666, 0.1659, 0.0558], ["Ga", 0.3335, 0.4996, 0.0558], ["Ga", 0.5011, 0.8344, 0.0553], ["Ga", 0.5007, 0.3333, 0.056], ["Ga", 0.6672, 0.6663, 0.0559], ["Ga", 0.8349, 0.0011, 0.0548], ["Ga", 0.6674, 0.1662, 0.0552], ["Ga", 0.835, 0.5005, 0.056], ["Ga", 0.0001, 0.8338, 0.0563], ["Ga", 0.9998, 0.3329, 0.056], ["N", 0.0, 0.5, 0.0697], ["N", 0.1667, 0.8333, 0.0697], ["N", 0.0, 0.0, 0.0697], ["N", 0.1667, 0.3333, 0.0697], ["N", 0.3333, 0.6667, 0.0697], ["N", 0.3333, 0.1667, 0.0697], ["N", 0.5, 0.5, 0.0697], ["N", 0.6667, 0.8333, 0.0697], ["N", 0.5, 0.0, 0.0697], ["N", 0.6667, 0.3333, 0.0697], ["N", 0.8333, 0.6667, 0.0697], ["N", 0.8333, 0.1667, 0.0697], ["Ga", 0.0, 0.5, 0.1118], ["Ga", 0.1667, 0.8333, 0.1118], ["Ga", 0.0, 0.0, 0.1118], ["Ga", 0.1667, 0.3333, 0.1118], ["Ga", 0.3333, 0.6667, 0.1118], ["Ga", 0.3333, 0.1667, 0.1118], ["Ga", 0.5, 0.5, 0.1118], ["Ga", 0.6667, 0.8333, 0.1118], ["Ga", 0.5, 0.0, 0.1118], ["Ga", 0.6667, 0.3333, 0.1118], ["Ga", 0.8333, 0.6667, 0.1118], ["Ga", 0.8333, 0.1667, 0.1118], ["N", 0.1667, 0.6667, 0.1256], ["N", 0.3333, 1.0, 0.1256], ["N", 0.1667, 0.1667, 0.1256], ["N", 0.3333, 0.5, 0.1256], ["N", 0.5, 0.8333, 0.1256], ["N", 0.5, 0.3333, 0.1256], ["N", 0.6667, 0.6667, 0.1256], ["N", 0.8333, 1.0, 0.1256], ["N", 0.6667, 0.1667, 0.1256], ["N", 0.8333, 0.5, 0.1256], ["N", 0.0, 0.8333, 0.1256], ["N", 1.0, 0.3333, 0.1256], ["Ga", 0.1667, 0.6667, 0.1677], ["Ga", 0.3333, 1.0, 0.1677], ["Ga", 0.1667, 0.1667, 0.1677], ["Ga", 0.3333, 0.5, 0.1677], ["Ga", 0.5, 0.8333, 0.1677], ["Ga", 0.5, 0.3333, 0.1677], ["Ga", 0.6667, 0.6667, 0.1677], ["Ga", 0.8333, 1.0, 0.1677], ["Ga", 0.6667, 0.1667, 0.1677], ["Ga", 0.8333, 0.5, 0.1677], ["Ga", 0.0, 0.8333, 0.1677], ["Ga", 1.0, 0.3333, 0.1677], ["N", 0.0, 0.5, 0.1814], ["N", 0.1667, 0.8333, 0.1814], ["N", 0.0, 0.0, 0.1814], ["N", 0.1667, 0.3333, 0.1814], ["N", 0.3333, 0.6667, 0.1814], ["N", 0.3333, 0.1667, 0.1814], ["N", 0.5, 0.5, 0.1814], ["N", 0.6667, 0.8333, 0.1814], ["N", 0.5, 0.0, 0.1814], ["N", 0.6667, 0.3333, 0.1814], ["N", 0.8333, 0.6667, 0.1814], ["N", 0.8333, 0.1667, 0.1814], ["Ga", 0.0, 0.5, 0.2236], ["Ga", 0.1667, 0.8333, 0.2236], ["Ga", 0.0, 0.0, 0.2236], ["Ga", 0.1667, 0.3333, 0.2236], ["Ga", 0.3333, 0.6667, 0.2236], ["Ga", 0.3333, 0.1667, 0.2236], ["Ga", 0.5, 0.5, 0.2236], ["Ga", 0.6667, 0.8333, 0.2236], ["Ga", 0.5, 0.0, 0.2236], ["Ga", 0.6667, 0.3333, 0.2236], ["Ga", 0.8333, 0.6667, 0.2236], ["Ga", 0.8333, 0.1667, 0.2236], ["N", 0.1667, 0.6667, 0.2373], ["N", 0.3333, 1.0, 0.2373], ["N", 0.1667, 0.1667, 0.2373], ["N", 0.3333, 0.5, 0.2373], ["N", 0.5, 0.8333, 0.2373], ["N", 0.5, 0.3333, 0.2373], ["N", 0.6667, 0.6667, 0.2373], ["N", 0.8333, 1.0, 0.2373], ["N", 0.6667, 0.1667, 0.2373], ["N", 0.8333, 0.5, 0.2373], ["N", 0.0, 0.8333, 0.2373], ["N", 1.0, 0.3333, 0.2373], ["H", 0.3333, 1.0, 0.2593], ["H", 0.1667, 0.1667, 0.2593], ["H", 0.3333, 0.5, 0.2593], ["H", 0.5, 0.8333, 0.2593], ["H", 0.6667, 0.6667, 0.2593], ["H", 0.6667, 0.1667, 0.2593], ["H", 0.8333, 0.5, 0.2593], ["H", 0.0, 0.8333, 0.2593], ["H", 1.0, 0.3333, 0.2593], ["O", 0.2612, 0.3001, 0.6828], ["Hf", 0.3477, 0.8553, 0.661], ["O", 0.7886, 0.8571, 0.8309], ["O", 0.1817, 0.4762, 0.8634], ["O", 0.5929, 0.0413, 0.7598], ["O", 0.2916, 0.5042, 0.8055], ["O", 0.8907, 0.341, 0.8587], ["O", 0.9612, 0.6064, 0.6961], ["O", 0.0126, 0.8701, 0.6911], ["O", 0.2486, 0.0025, 0.7718], ["O", 0.3891, 0.5651, 0.7074], ["O", 0.7522, 0.5115, 0.8577], ["O", 0.2332, 0.9102, 0.9154], ["Hf", 0.3897, 0.3082, 0.931], ["O", 0.968, 0.6552, 0.9105], ["Hf", 0.0501, 0.8322, 0.9399], ["O", 0.3838, 0.747, 0.8482], ["O", 0.5064, 0.0178, 0.643], ["Hf", 0.3097, 0.1605, 0.7414], ["O", 0.4554, 0.4732, 0.6454], ["O", 0.0521, 0.3605, 0.9134], ["Si", 0.0209, 0.3405, 0.948], ["O", 0.4815, 0.791, 0.913], ["O", 0.3708, 0.6866, 0.9609], ["Hf", 0.1634, 0.091, 0.6761], ["Hf", 0.2959, 0.0485, 0.8176], ["Hf", 0.5631, 0.5854, 0.724], ["O", 0.0421, 0.5672, 0.7988], ["O", 0.5567, 0.4333, 0.7032], ["O", 0.8717, 0.6692, 0.9612], ["O", 0.1533, 0.5357, 0.6907], ["Hf", 0.1955, 0.2872, 0.8702], ["Hf", 0.4375, 0.8631, 0.7798], ["O", 0.2199, 0.8089, 0.7007], ["Hf", 0.8649, 0.5002, 0.8256], ["O", 0.8413, 0.8761, 0.7678], ["O", 0.3456, 0.1323, 0.6969], ["Si", 0.057, 0.7633, 0.7067], ["O", 0.5905, 0.5686, 0.822], ["Hf", 0.818, 0.8162, 0.6641], ["O", 0.8547, 0.2128, 0.9571], ["Hf", 0.31, 0.6922, 0.7196], ["O", 0.0138, 0.8835, 0.8782], ["Hf", 0.5897, 0.5342, 0.8657], ["O", 0.2328, 0.2099, 0.9034], ["O", 0.307, 0.1612, 0.6428], ["O", 0.5124, 0.014, 0.9549], ["Hf", 0.3496, 0.8309, 0.9369], ["O", 0.3928, 0.3986, 0.8559], ["Hf", 0.9189, 0.9186, 0.7293], ["O", 0.5129, 0.2427, 0.7481], ["Hf", 0.3613, 0.6322, 0.8844], ["O", 0.744, 0.136, 0.8984], ["O", 0.7526, 0.3449, 0.8007], ["Hf", 0.5825, 0.204, 0.7825], ["O", 0.4601, 0.8394, 0.6951], ["O", 0.0013, 0.5281, 0.6438], ["O", 0.6172, 0.1145, 0.6998], ["O", 0.5512, 0.2892, 0.9165], ["Hf", 0.6737, 0.2034, 0.9311], ["O", 0.1088, 0.0854, 0.7224], ["O", 0.4398, 0.2529, 0.8062], ["O", 0.8184, 0.6714, 0.643], ["Hf", 0.4627, 0.3169, 0.6693], ["Hf", 0.539, 0.6633, 0.9372], ["O", 0.3188, 0.3238, 0.7607], ["Hf", 0.1551, 0.8202, 0.8769], ["O", 0.2993, 0.9727, 0.8558], ["O", 0.7018, 0.3596, 0.9616], ["O", 0.9928, 0.9961, 0.6465], ["O", 0.0317, 0.4834, 0.9609], ["Hf", 0.6017, 0.8581, 0.8414], ["O", 0.2476, 0.7407, 0.7562], ["Si", 0.8272, 0.1736, 0.8675], ["O", 0.4942, 0.4867, 0.9605], ["Hf", 0.2851, 0.4804, 0.6655], ["O", 0.7409, 0.7398, 0.707], ["O", 0.1803, 0.1475, 0.8386], ["O", 0.1357, 0.3077, 0.962], ["O", 0.657, 0.5923, 0.9113], ["Si", 0.9956, 0.5, 0.6775], ["Hf", 0.4168, 0.4265, 0.7963], ["O", 0.0572, 0.6261, 0.854], ["O", 0.1422, 0.3629, 0.6397], ["O", 0.6741, 0.8298, 0.644], ["Hf", 0.7712, 0.5209, 0.9307], ["O", 0.2157, 0.6767, 0.9017], ["Hf", 0.7096, 0.2069, 0.6645], ["O", 0.8256, 0.3901, 0.9129], ["O", 0.3365, 0.6807, 0.6438], ["O", 0.5612, 0.8064, 0.8008], ["O", 0.9627, 0.1418, 0.8646], ["O", 0.024, 0.9676, 0.9601], ["Hf", 0.6256, 0.9717, 0.7214], ["O", 0.3373, 0.1785, 0.9617], ["O", 0.576, 0.5726, 0.7675], ["O", 0.4953, 0.7793, 0.7447], ["Hf", 0.09, 0.7671, 0.7823], ["O", 0.5757, 0.7086, 0.8703], ["O", 0.0199, 0.7805, 0.7405], ["Hf", 0.0088, 0.4924, 0.8913], ["O", 0.677, 0.8041, 0.9613], ["O", 0.1891, 0.8581, 0.6434], ["Hf", 0.9897, 0.9731, 0.8449], ["O", 0.4734, 0.0325, 0.8068], ["O", 0.383, 0.4962, 0.9093], ["Hf", 0.7288, 0.7229, 0.7951], ["O", 0.8133, 0.0021, 0.7126], ["O", 0.8696, 0.6577, 0.799], ["O", 0.2601, 0.798, 0.8073], ["O", 0.6239, 0.3164, 0.6454], ["O", 0.8736, 0.3483, 0.6861], ["O", 0.078, 0.8973, 0.8158], ["Hf", 0.2059, 0.6019, 0.8245], ["O", 0.8126, 0.1494, 0.6409], ["O", 0.1837, 0.8067, 0.9644], ["O", 0.7092, 0.0612, 0.8457]]}, "structure_after_r2scan": {"lattice_angstrom": [[9.567, 5.524, 0.0], [-9.567, 5.524, 0.0], [0.0, 0.0, 46.471]], "sites_fractional": [["Ga", 0.9968, 0.5, 0.6047], ["Ga", 0.1622, 0.8339, 0.6042], ["Ga", 0.9948, 0.0003, 0.6054], ["Ga", 0.1576, 0.3337, 0.6019], ["Ga", 0.3295, 0.6681, 0.6028], ["Ga", 0.3243, 0.1632, 0.6039], ["Ga", 0.4925, 0.499, 0.6051], ["Ga", 0.6627, 0.8335, 0.6047], ["Ga", 0.4993, 0.005, 0.6026], ["Ga", 0.658, 0.3337, 0.6044], ["Ga", 0.8277, 0.6645, 0.6037], ["Ga", 0.8306, 0.1651, 0.6026], ["N", 0.1624, 0.667, 0.59], ["N", 0.33, 0.0013, 0.5896], ["N", 0.1595, 0.1657, 0.5903], ["N", 0.33, 0.5017, 0.5898], ["N", 0.4979, 0.8358, 0.5902], ["N", 0.4923, 0.3326, 0.5909], ["N", 0.6589, 0.6634, 0.5905], ["N", 0.8302, 0.9976, 0.5898], ["N", 0.6637, 0.1711, 0.5898], ["N", 0.8272, 0.4975, 0.5909], ["N", 0.9959, 0.8339, 0.5907], ["N", 0.9923, 0.3343, 0.5888], ["Ga", 0.1659, 0.6667, 0.5481], ["Ga", 0.3329, 0.0001, 0.548], ["Ga", 0.1653, 0.1659, 0.5481], ["Ga", 0.3337, 0.5006, 0.5479], ["Ga", 0.5003, 0.8338, 0.5481], ["Ga", 0.4991, 0.3335, 0.5484], ["Ga", 0.6653, 0.6661, 0.5485], ["Ga", 0.8334, 0.9994, 0.5481], ["Ga", 0.6665, 0.1677, 0.5479], ["Ga", 0.8326, 0.4994, 0.5485], ["Ga", 0.9997, 0.8338, 0.5485], ["Ga", 0.9987, 0.3339, 0.5476], ["N", 0.0, 0.5, 0.5341], ["N", 0.1667, 0.8333, 0.5341], ["N", 0.0, 0.0, 0.5341], ["N", 0.1667, 0.3333, 0.5341], ["N", 0.3333, 0.6667, 0.5341], ["N", 0.3333, 0.1667, 0.5341], ["N", 0.5, 0.5, 0.5341], ["N", 0.6667, 0.8333, 0.5341], ["N", 0.5, 0.0, 0.5341], ["N", 0.6667, 0.3333, 0.5341], ["N", 0.8333, 0.6667, 0.5341], ["N", 0.8333, 0.1667, 0.5341], ["Ga", 0.0, 0.5, 0.492], ["Ga", 0.1667, 0.8333, 0.492], ["Ga", 0.0, 0.0, 0.492], ["Ga", 0.1667, 0.3333, 0.492], ["Ga", 0.3333, 0.6667, 0.492], ["Ga", 0.3333, 0.1667, 0.492], ["Ga", 0.5, 0.5, 0.492], ["Ga", 0.6667, 0.8333, 0.492], ["Ga", 0.5, 0.0, 0.492], ["Ga", 0.6667, 0.3333, 0.492], ["Ga", 0.8333, 0.6667, 0.492], ["Ga", 0.8333, 0.1667, 0.492], ["N", 0.1667, 0.6667, 0.4782], ["N", 0.3333, 1.0, 0.4782], ["N", 0.1667, 0.1667, 0.4782], ["N", 0.3333, 0.5, 0.4782], ["N", 0.5, 0.8333, 0.4782], ["N", 0.5, 0.3333, 0.4782], ["N", 0.6667, 0.6667, 0.4782], ["N", 0.8333, 1.0, 0.4782], ["N", 0.6667, 0.1667, 0.4782], ["N", 0.8333, 0.5, 0.4782], ["N", 0.0, 0.8333, 0.4782], ["N", 1.0, 0.3333, 0.4782], ["Ga", 0.1667, 0.6667, 0.4361], ["Ga", 0.3333, 1.0, 0.4361], ["Ga", 0.1667, 0.1667, 0.4361], ["Ga", 0.3333, 0.5, 0.4361], ["Ga", 0.5, 0.8333, 0.4361], ["Ga", 0.5, 0.3333, 0.4361], ["Ga", 0.6667, 0.6667, 0.4361], ["Ga", 0.8333, 1.0, 0.4361], ["Ga", 0.6667, 0.1667, 0.4361], ["Ga", 0.8333, 0.5, 0.4361], ["Ga", 0.0, 0.8333, 0.4361], ["Ga", 1.0, 0.3333, 0.4361], ["N", 0.0, 0.5, 0.4223], ["N", 0.1667, 0.8333, 0.4223], ["N", 0.0, 0.0, 0.4223], ["N", 0.1667, 0.3333, 0.4223], ["N", 0.3333, 0.6667, 0.4223], ["N", 0.3333, 0.1667, 0.4223], ["N", 0.5, 0.5, 0.4223], ["N", 0.6667, 0.8333, 0.4223], ["N", 0.5, 0.0, 0.4223], ["N", 0.6667, 0.3333, 0.4223], ["N", 0.8333, 0.6667, 0.4223], ["N", 0.8333, 0.1667, 0.4223], ["Ga", 0.0, 0.5, 0.3802], ["Ga", 0.1667, 0.8333, 0.3802], ["Ga", 0.0, 0.0, 0.3802], ["Ga", 0.1667, 0.3333, 0.3802], ["Ga", 0.3333, 0.6667, 0.3802], ["Ga", 0.3333, 0.1667, 0.3802], ["Ga", 0.5, 0.5, 0.3802], ["Ga", 0.6667, 0.8333, 0.3802], ["Ga", 0.5, 0.0, 0.3802], ["Ga", 0.6667, 0.3333, 0.3802], ["Ga", 0.8333, 0.6667, 0.3802], ["Ga", 0.8333, 0.1667, 0.3802], ["N", 0.1667, 0.6667, 0.3664], ["N", 0.3333, 1.0, 0.3664], ["N", 0.1667, 0.1667, 0.3664], ["N", 0.3333, 0.5, 0.3664], ["N", 0.5, 0.8333, 0.3664], ["N", 0.5, 0.3333, 0.3664], ["N", 0.6667, 0.6667, 0.3664], ["N", 0.8333, 1.0, 0.3664], ["N", 0.6667, 0.1667, 0.3664], ["N", 0.8333, 0.5, 0.3664], ["N", 0.0, 0.8333, 0.3664], ["N", 1.0, 0.3333, 0.3664], ["H", 0.3333, 1.0, 0.3445], ["H", 0.1667, 0.1667, 0.3445], ["H", 0.3333, 0.5, 0.3445], ["H", 0.5, 0.8333, 0.3445], ["H", 0.6667, 0.6667, 0.3445], ["H", 0.6667, 0.1667, 0.3445], ["H", 0.8333, 0.5, 0.3445], ["H", 0.0, 0.8333, 0.3445], ["H", 1.0, 0.3333, 0.3445], ["Ga", 0.0071, 0.5014, 0.0008], ["Ga", 0.1697, 0.8301, 0.003], ["Ga", 0.0059, 0.9973, 0.9981], ["Ga", 0.1722, 0.3319, 0.0011], ["Ga", 0.338, 0.6679, 1.0], ["Ga", 0.3375, 0.1691, 0.9986], ["Ga", 0.5047, 0.5012, 0.9998], ["Ga", 0.6723, 0.8355, 1.0], ["Ga", 0.5044, 0.0011, 0.9977], ["Ga", 0.6701, 0.3364, 0.9995], ["Ga", 0.8371, 0.6661, 0.0005], ["Ga", 0.8429, 0.1706, 0.0012], ["N", 0.1723, 0.6649, 0.0152], ["N", 0.3394, 0.0022, 0.0126], ["N", 0.1693, 0.1642, 0.0135], ["N", 0.3378, 0.5009, 0.0135], ["N", 0.5052, 0.8377, 0.0135], ["N", 0.5047, 0.3353, 0.0137], ["N", 0.6711, 0.6674, 0.0138], ["N", 0.841, 0.0028, 0.0127], ["N", 0.6712, 0.167, 0.012], ["N", 0.8383, 0.4993, 0.0137], ["N", 0.0027, 0.8315, 0.0146], ["N", 0.006, 0.3337, 0.0149], ["Ga", 0.1674, 0.6659, 0.0565], ["Ga", 0.3351, 0.0013, 0.0553], ["Ga", 0.1667, 0.1657, 0.0555], ["Ga", 0.334, 0.5004, 0.0557], ["Ga", 0.5006, 0.8344, 0.0554], ["Ga", 0.5004, 0.3338, 0.0556], ["Ga", 0.6671, 0.6665, 0.0557], ["Ga", 0.8349, 0.0002, 0.0554], ["Ga", 0.6667, 0.1664, 0.0552], ["Ga", 0.834, 0.5, 0.0557], ["Ga", 0.9997, 0.8332, 0.0561], ["Ga", 0.001, 0.3336, 0.0564], ["N", 0.0, 0.5, 0.0697], ["N", 0.1667, 0.8333, 0.0697], ["N", 0.0, 0.0, 0.0697], ["N", 0.1667, 0.3333, 0.0697], ["N", 0.3333, 0.6667, 0.0697], ["N", 0.3333, 0.1667, 0.0697], ["N", 0.5, 0.5, 0.0697], ["N", 0.6667, 0.8333, 0.0697], ["N", 0.5, 0.0, 0.0697], ["N", 0.6667, 0.3333, 0.0697], ["N", 0.8333, 0.6667, 0.0697], ["N", 0.8333, 0.1667, 0.0697], ["Ga", 0.0, 0.5, 0.1118], ["Ga", 0.1667, 0.8333, 0.1118], ["Ga", 0.0, 0.0, 0.1118], ["Ga", 0.1667, 0.3333, 0.1118], ["Ga", 0.3333, 0.6667, 0.1118], ["Ga", 0.3333, 0.1667, 0.1118], ["Ga", 0.5, 0.5, 0.1118], ["Ga", 0.6667, 0.8333, 0.1118], ["Ga", 0.5, 0.0, 0.1118], ["Ga", 0.6667, 0.3333, 0.1118], ["Ga", 0.8333, 0.6667, 0.1118], ["Ga", 0.8333, 0.1667, 0.1118], ["N", 0.1667, 0.6667, 0.1256], ["N", 0.3333, 1.0, 0.1256], ["N", 0.1667, 0.1667, 0.1256], ["N", 0.3333, 0.5, 0.1256], ["N", 0.5, 0.8333, 0.1256], ["N", 0.5, 0.3333, 0.1256], ["N", 0.6667, 0.6667, 0.1256], ["N", 0.8333, 1.0, 0.1256], ["N", 0.6667, 0.1667, 0.1256], ["N", 0.8333, 0.5, 0.1256], ["N", 0.0, 0.8333, 0.1256], ["N", 1.0, 0.3333, 0.1256], ["Ga", 0.1667, 0.6667, 0.1677], ["Ga", 0.3333, 1.0, 0.1677], ["Ga", 0.1667, 0.1667, 0.1677], ["Ga", 0.3333, 0.5, 0.1677], ["Ga", 0.5, 0.8333, 0.1677], ["Ga", 0.5, 0.3333, 0.1677], ["Ga", 0.6667, 0.6667, 0.1677], ["Ga", 0.8333, 1.0, 0.1677], ["Ga", 0.6667, 0.1667, 0.1677], ["Ga", 0.8333, 0.5, 0.1677], ["Ga", 0.0, 0.8333, 0.1677], ["Ga", 1.0, 0.3333, 0.1677], ["N", 0.0, 0.5, 0.1814], ["N", 0.1667, 0.8333, 0.1814], ["N", 0.0, 0.0, 0.1814], ["N", 0.1667, 0.3333, 0.1814], ["N", 0.3333, 0.6667, 0.1814], ["N", 0.3333, 0.1667, 0.1814], ["N", 0.5, 0.5, 0.1814], ["N", 0.6667, 0.8333, 0.1814], ["N", 0.5, 0.0, 0.1814], ["N", 0.6667, 0.3333, 0.1814], ["N", 0.8333, 0.6667, 0.1814], ["N", 0.8333, 0.1667, 0.1814], ["Ga", 0.0, 0.5, 0.2236], ["Ga", 0.1667, 0.8333, 0.2236], ["Ga", 0.0, 0.0, 0.2236], ["Ga", 0.1667, 0.3333, 0.2236], ["Ga", 0.3333, 0.6667, 0.2236], ["Ga", 0.3333, 0.1667, 0.2236], ["Ga", 0.5, 0.5, 0.2236], ["Ga", 0.6667, 0.8333, 0.2236], ["Ga", 0.5, 0.0, 0.2236], ["Ga", 0.6667, 0.3333, 0.2236], ["Ga", 0.8333, 0.6667, 0.2236], ["Ga", 0.8333, 0.1667, 0.2236], ["N", 0.1667, 0.6667, 0.2373], ["N", 0.3333, 1.0, 0.2373], ["N", 0.1667, 0.1667, 0.2373], ["N", 0.3333, 0.5, 0.2373], ["N", 0.5, 0.8333, 0.2373], ["N", 0.5, 0.3333, 0.2373], ["N", 0.6667, 0.6667, 0.2373], ["N", 0.8333, 1.0, 0.2373], ["N", 0.6667, 0.1667, 0.2373], ["N", 0.8333, 0.5, 0.2373], ["N", 0.0, 0.8333, 0.2373], ["N", 1.0, 0.3333, 0.2373], ["H", 0.3333, 1.0, 0.2593], ["H", 0.1667, 0.1667, 0.2593], ["H", 0.3333, 0.5, 0.2593], ["H", 0.5, 0.8333, 0.2593], ["H", 0.6667, 0.6667, 0.2593], ["H", 0.6667, 0.1667, 0.2593], ["H", 0.8333, 0.5, 0.2593], ["H", 0.0, 0.8333, 0.2593], ["H", 1.0, 0.3333, 0.2593], ["O", 0.2586, 0.2992, 0.6832], ["Hf", 0.3468, 0.8524, 0.6613], ["O", 0.7751, 0.8454, 0.8323], ["O", 0.1703, 0.4672, 0.8626], ["O", 0.5826, 0.0293, 0.7607], ["O", 0.2848, 0.5008, 0.8061], ["O", 0.8763, 0.322, 0.8611], ["O", 0.9576, 0.6045, 0.6951], ["O", 0.0087, 0.8671, 0.6914], ["O", 0.2294, 0.9881, 0.7735], ["O", 0.3837, 0.5603, 0.7074], ["O", 0.7503, 0.5099, 0.8619], ["O", 0.2134, 0.9012, 0.9153], ["Hf", 0.3623, 0.3286, 0.9311], ["O", 0.9442, 0.634, 0.911], ["Hf", 0.0273, 0.8188, 0.9388], ["O", 0.3685, 0.7403, 0.8481], ["O", 0.505, 0.0141, 0.643], ["Hf", 0.298, 0.1512, 0.7438], ["O", 0.454, 0.4702, 0.6457], ["O", 0.0422, 0.3656, 0.9142], ["Si", 0.0339, 0.3517, 0.9486], ["O", 0.471, 0.7972, 0.9112], ["O", 0.3618, 0.6945, 0.9607], ["Hf", 0.1604, 0.0907, 0.677], ["Hf", 0.2868, 0.0324, 0.8188], ["Hf", 0.5569, 0.5875, 0.7255], ["O", 0.0259, 0.5586, 0.7994], ["O", 0.5494, 0.4336, 0.7051], ["O", 0.8498, 0.6557, 0.9606], ["O", 0.15, 0.5334, 0.69], ["Hf", 0.1818, 0.2792, 0.8659], ["Hf", 0.4295, 0.8499, 0.7803], ["O", 0.2157, 0.8059, 0.7011], ["Hf", 0.8474, 0.5081, 0.825], ["O", 0.8341, 0.864, 0.7686], ["O", 0.3407, 0.1316, 0.698], ["Si", 0.0526, 0.7598, 0.7067], ["O", 0.596, 0.5481, 0.8233], ["Hf", 0.8172, 0.8114, 0.6642], ["O", 0.8713, 0.2133, 0.9591], ["Hf", 0.3026, 0.6847, 0.7198], ["O", 0.002, 0.8753, 0.88], ["Hf", 0.5769, 0.5146, 0.8704], ["O", 0.2175, 0.2215, 0.9017], ["O", 0.3054, 0.1589, 0.6437], ["O", 0.5121, 0.0133, 0.9548], ["Hf", 0.3364, 0.8297, 0.9361], ["O", 0.3798, 0.3919, 0.8523], ["Hf", 0.9104, 0.9124, 0.7302], ["O", 0.4998, 0.2252, 0.75], ["Hf", 0.343, 0.6275, 0.8844], ["O", 0.7533, 0.1175, 0.9017], ["O", 0.74, 0.3412, 0.8029], ["Hf", 0.5738, 0.1933, 0.7845], ["O", 0.4541, 0.8335, 0.6957], ["O", 0.9988, 0.5231, 0.6434], ["O", 0.6127, 0.1082, 0.6998], ["O", 0.5364, 0.3765, 0.9076], ["Hf", 0.7017, 0.186, 0.936], ["O", 0.102, 0.0794, 0.7231], ["O", 0.4324, 0.2356, 0.8081], ["O", 0.8172, 0.668, 0.6428], ["Hf", 0.4601, 0.3144, 0.671], ["Hf", 0.5512, 0.6863, 0.935], ["O", 0.3063, 0.3061, 0.7656], ["Hf", 0.1421, 0.8107, 0.8765], ["O", 0.2943, 0.9649, 0.8575], ["O", 0.6768, 0.3377, 0.9596], ["O", 0.9912, 0.9922, 0.6465], ["O", 0.031, 0.4844, 0.9623], ["Hf", 0.5863, 0.8443, 0.8428], ["O", 0.2411, 0.7321, 0.7565], ["Si", 0.8191, 0.1578, 0.869], ["O", 0.5046, 0.509, 0.9596], ["Hf", 0.2839, 0.4781, 0.6654], ["O", 0.736, 0.7383, 0.7074], ["O", 0.1661, 0.1322, 0.8369], ["O", 0.1581, 0.3268, 0.9607], ["O", 0.68, 0.6419, 0.9113], ["Si", 0.9925, 0.4973, 0.6772], ["Hf", 0.4089, 0.415, 0.8009], ["O", 0.0392, 0.6139, 0.8541], ["O", 0.1417, 0.359, 0.6397], ["O", 0.6759, 0.8281, 0.6438], ["Hf", 0.7393, 0.5071, 0.9288], ["O", 0.1996, 0.6726, 0.9016], ["Hf", 0.7074, 0.2033, 0.6648], ["O", 0.7917, 0.3662, 0.9127], ["O", 0.3364, 0.6793, 0.6436], ["O", 0.553, 0.7926, 0.8018], ["O", 0.9529, 0.1287, 0.8635], ["O", 0.0136, 0.9605, 0.96], ["Hf", 0.6185, 0.9663, 0.7222], ["O", 0.3465, 0.1972, 0.9603], ["O", 0.5586, 0.5622, 0.7689], ["O", 0.4902, 0.7686, 0.7449], ["Hf", 0.0786, 0.7592, 0.7823], ["O", 0.5505, 0.6864, 0.8693], ["O", 0.0123, 0.7717, 0.7403], ["Hf", 0.9798, 0.48, 0.8911], ["O", 0.6726, 0.8296, 0.9612], ["O", 0.1887, 0.8525, 0.6431], ["Hf", 0.9763, 0.9576, 0.8455], ["O", 0.4642, 0.0164, 0.8075], ["O", 0.3798, 0.5114, 0.9116], ["Hf", 0.7088, 0.7135, 0.7958], ["O", 0.8086, 0.0022, 0.7152], ["O", 0.8586, 0.6553, 0.7974], ["O", 0.2481, 0.7884, 0.8072], ["O", 0.6207, 0.3127, 0.6462], ["O", 0.8713, 0.3456, 0.6862], ["O", 0.0672, 0.8761, 0.8192], ["Hf", 0.1904, 0.5913, 0.8243], ["O", 0.8118, 0.1487, 0.641], ["O", 0.1668, 0.8012, 0.9637], ["O", 0.6926, 0.0464, 0.8489]]}, "definitions": "The barrier for holes is the channel's valence edge less the insulator's, and that for electrons is the insulator's conduction edge less the channel's. By our own rule, the glass's valence edge passes over one filled level for every 20 anions, which in oxides usually puts it 0.2 to 0.7 eV under the highest, and with nitrogen can put it further. Its conduction edge passes over up to as many empty levels that are spread over fewer than ten atoms.", "run_times": ["r²SCAN and HSE06 on the channel's crystal (4 atoms): 11 s on 16 vCPUs (Intel Xeon).", "melt, quench and vibrations of the glass with PET-MAD, 6 runs (99 atoms): 1,576 to 2,757 s each on 4 vCPUs (AMD EPYC).", "r²SCAN relaxation of the glass in the DFT code, 6 runs (99 atoms): 158 to 299 s each on 16 vCPUs (AMD EPYC, Intel Xeon).", "levels of the glass in the DFT code, once with HSE06 and twice with dielectric-dependent PBE0, 6 runs (99 atoms): 419 to 753 s each on 16 vCPUs (AMD EPYC, Intel Xeon).", "melt and quench of the insulator on the channel with PET-MAD, 10 runs (285 atoms): 712 to 1,735 s each on 16 vCPUs (AMD EPYC, Intel Xeon).", "r²SCAN relaxation of the stack in the DFT code, 10 runs (375 atoms): 466 to 1,391 s each on 16 vCPUs (AMD EPYC, Intel Xeon)."]}